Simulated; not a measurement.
{"formula": "PrCr2B6", "space_group": "Immm", "property": "vacancy", "of": {"defect": "B vacancy", "site": ["B", "4h", 0, 0.1374, 0.5], "charge": 0}, "method": {"name": "r²SCAN supercell, relaxed in a fixed cell", "program": "our DFT code", "known_error": "In 25 pure metals the vacancy's energy was 0.3 eV from the measured one on average and up to 1.1 eV off; no alloy or metallic compound was checked, and of magnetic compounds only two oxides, whose O vacancies were 0.3 and 0.9 eV too high."}, "notes": ["It is in an antiferromagnetic supercell of 90 atoms that repeats every 9.5 Å.", "The 4f electrons of Pr are held in the core, so their moments are left out, and their number can't change beside a vacancy.", "In the compound the chemical potential of B is at most its element's, and wherever it is lower, the vacancy costs less by as much.", "An element's sites are numbered in the order in which the structure lists them.", "The remaining notes are on the crystal's structure and ground state.", "Pr is calculated as trivalent, with its 4f electrons held in the core, so their moment and levels are left out. Its PAW file is pslibrary's, regenerated with an added f projector that was set by agreement with VASP.", "r²SCAN puts the magnetic metals Cr, Fe and Co too low in energy beside many of their compounds, so one that has been made can seem unstable, most of all where that element is among its competing phases.", "r²SCAN can give a metal moments that are too large, or that the real one lacks, and can choose the wrong order."], "values": {"formation_energy_with_its_atom_put_in_its_element_eV": 1.95, "the_same_with_no_atom_moved_eV": 2.3, "element_as": "α-rhombohedral B (space group R-3m)", "change_of_net_moment_without_4f_moments_muB": 0.1}, "structure": {"cell": {"a": 3.126, "b": 6.643, "c": 8.335}, "sites": [["Pr", "2a", 0, 0, 0], ["Cr", "4j", 0.5, 0, 0.3453], ["B", "4h", 0, 0.1374, 0.5], ["B", "8l", 0, 0.2337, 0.3022]], "relaxed_in": "r²SCAN", "starting_structure": "a calculated one from the Materials Project"}, "ground_state": {"method": "r²SCAN", "program": "our DFT code", "energy_above_hull_meV_per_atom": 27, "magnetic_order_without_4f_moments": "antiferromagnetic"}, "notes_on_the_results": {"notes": ["Of the sites that DFT relaxed, the cheapest is B1.", "Relaxing moves the nearest atoms: 3 B by 0.12 Å outwards on average.", "A learned potential (PET-OMat) gave DFT its first guesses, and found no other low minimum by pushing the atoms around this vacancy. Also relaxed: B2, 0.52 eV higher (its largest move is B's 0.15 Å). That comparison is only on the relaxation's coarser k-points."]}, "run_times": {"this_property": ["The learned potential PET-OMat, relaxations of a supercell with a vacancy (89 atoms, 2 defect positions): 41 s on 16 vCPUs (AMD EPYC).", "Our DFT code, r²SCAN relaxation in a fixed cell, 3 runs (3×3×3 k-mesh, spin-polarised): from 2.5 min (89 atoms, 5 steps) to 3.8 min (90 atoms, 4 steps) on 16 vCPUs, summing to 9.3 min.", "Our DFT code, r²SCAN single point, 4 runs (spin-polarised): from 16 s (18 atoms, 135 k-points) to 1.9 min (89 atoms, 3×3×3 k-mesh) on 16 vCPUs (AMD EPYC), summing to 5.5 min.", "Our DFT code, r²SCAN single point (89 atoms, 180 k-points, spin-polarised): 7.7 min on 32 vCPUs (AMD EPYC).", "Together these used 8.2 vCPU-hours.", "Its runs, timed or not, include those on the perfect crystal, but not any shared ones behind its element's energy."]}}